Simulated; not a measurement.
{"formula": "BaHfSi3O9", "space_group": "P-6c2", "property": "point defect", "of": {"defect": "Ba vacancy"}, "method": {"name": "HSE06 supercell at one k-point, with the atoms held where r²SCAN left them after a search in PBEsol, and corrected for its size", "program": "VASP 6.6.1, with our DFT code for the band gap and the permittivities, and pydefect 0.10.1 for the correction", "known_error": "This sort of defect wasn't checked systematically, but donors' levels deeper than 0.1 eV were 0.3 eV from measured ones on average, and anion vacancies' 0.5 eV; it binds localised holes less deeply than our study in r²SCAN, by up to 2 eV in the widest gaps."}, "notes": ["Charges from +2 to −2 were calculated, in a supercell of 84 atoms whose images lie 10.0 Å apart. There, at one mean-value k-point, away from Γ, VASP relaxed nine defect structures with PBEsol, and then, with r²SCAN, the best at each charge that the defect held. A relaxation stops, often at its first step in the second functional, once it is predicted to gain under 4 meV more in the first or 8 meV in the second, and that gain is counted. One that runs out of steps may have up to 50 meV left. The size correction (after Kumagai and Oba) uses a static permittivity of 8.5 to 8.9 by axis.", "At a charge of 0 or above, the vacancy's holes can bond the anions around it in many ways. So further starting structures brought those anions together, or moved one towards the empty site. The most promising new structures, if any, were also relaxed in r²SCAN, and count where it finds them clearly lower. A still lower one isn't ruled out.", "The remaining notes are on the crystal's structure and ground state.", "The gap in r²SCAN is typically 20 to 30% too narrow, by our tests."], "caution": "Some of these results are doubtful; see the notes after them.", "values": {"host_band_gap_eV": 6.48, "stable_charges": [0, -1, -2], "further_charges_may_be_stable": true, "transition_levels": [{"charges": "0/-1", "above_valence_band_eV": null, "below_conduction_band_eV": null}, {"charges": "-1/-2", "above_valence_band_eV": 0.89, "below_conduction_band_eV": 5.59}]}, "structure": {"cell": {"a": 6.772, "c": 10.021}, "sites": [["Ba", "2a", 0, 0, 0], ["Hf", "2c", "1/3", "2/3", 0], ["Si", "6k", 0.4443, 0.0529, 0.25], ["O", "6k", 0.4202, 0.2827, 0.25], ["O", "12l", 0.0869, 0.4081, 0.1165]], "relaxed_in": "r²SCAN", "starting_structure": "a calculated one from the Materials Project"}, "ground_state": {"method": "r²SCAN", "program": "our DFT code", "energy_above_hull_meV_per_atom": 0, "magnetic_order": "none"}, "notes_on_the_results": {"notes": ["VASP then ran HSE06 on two of the defect's structures and on the perfect cell, with the atoms held. Those are the states that were stable in r²SCAN or might become so, and the hybrid hasn't tested any other charge. The valence-band top is the perfect cell's highest level, moved by r²SCAN's step from its k-point to the true top, and the gap of 6.5 eV is HSE06's by our DFT code. These values leave out spin–orbit coupling, which hardly changes the ground state's gap.", "As the Fermi level rises through the gap, the defect's charge goes from 0 to −1, then −2. (0/−1) isn't settled: at a charge of 0, a further hole may well be held like the one before it, but this method can't show by how much. (−1/−2) lies 0.89 eV above the valence-band top and 5.59 eV below the conduction-band bottom. It isn't known whether the defect can turn positive.", "Counting from the valence-band top, the study from r²SCAN's energies, in the same gap, has (0/−1) not settled; (−1/−2) at 1.80 eV. That study's energy at a charge of −1 isn't plain r²SCAN's, whose self-interaction tends to spread a carrier. The trapped hole's energy is taken from its orbital, as calculated in the same structure without that carrier.", "At a charge of −2, its 6 nearest O (at first 2.78 Å away) move about 0.15 Å outwards. At a charge of −1, with one unpaired electron and 73% of the atoms' spin on one O, its 6 nearest O (at first 2.78 Å away) move about 0.15 Å outwards.", "With self-interaction taken out, the study in r²SCAN traps a hole 1.80 eV from the valence-band top, at a charge of −1. Methods can differ by half an eV or more on such a carrier, even on one structure.", "HSE06 often makes so wide a gap too narrow, by a few tenths of an eV or, in the widest, by over 2 eV, so levels may lie further from one edge or both than is given, and one just inside the true gap may be missed."]}, "run_times": {"this_property": ["Our DFT code, r²SCAN single point (28 atoms, 48 k-points): 12 s on 4 vCPUs (AMD EPYC 9R45).", "Our DFT code, HSE06 single point with band energies (28 atoms, 18 k-points, bands at 1 k-point): 69 s on 16 vCPUs (AMD EPYC).", "Our DFT code, r²SCAN single point with band energies (28 atoms, 75 k-points, bands at 4 k-points): 25 s on 4 vCPUs (AMD EPYC).", "Our DFT code, r²SCAN DFPT Γ-point phonons, permittivity and Born charges with their ground state (28 atoms, 48 k-points, further k-points of its own for the field's response): 93 s on 16 vCPUs (AMD EPYC).", "pydefect, finite-size charge corrections, 11 runs: 2 to 4 s each on 4 vCPUs (AMD EPYC), summing to 25 s.", "Its runs, timed or not, include those on the perfect crystal, and the semilocal search for the defect's structures."]}}